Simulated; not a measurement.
{"material": "amorphous Si₅₂Al₃₇B₁₁ oxynitride with 52% N", "family": "silicate glasses and oxynitrides", "design": {"base": "Si", "second": "B", "second_percent": 11, "third": "Al", "third_percent": 37, "fourth": null, "fourth_percent": 0, "nitrogen": 52}, "nominal_atomic_percent": {"Al": 15.44, "B": 4.59, "N": 30.3, "O": 27.97, "Si": 21.7}, "method": "One cell of this glass, which learned potentials quenched from the melt and DFT then relaxed. One cell's values scatter about the glass's. Springs kept the hot anions from pairing. So fast a quench leaves more disorder than a real glass has, and the composition may really crystallise or unmix. VASP then calculated the cells in r²SCAN+rVV10 at one k-point, without spin. A cell counts as relaxed if no force is over 0.15 eV/Å. A learned potential proposes how the ions follow a strain or a field, and directions in which it slides are pinned. That can leave one cell's modulus a fifth too high. The moduli are Voigt's averages, an upper bound. Neighbours are counted within 1.32 times the cation's usual distance to its three nearest anions, and their means are over the cations. The mean bond length averages each kind of bond's median. The formation energy is from the elements' crystals and molecules, whose runs had their own cutoff and k-meshes, with no correction. The electrons' responses are plain r²SCAN's. The spectrum is of independent electrons on a finer mesh, with the empty bands raised by HSE06's shift. Tauc's line is fitted where α is 30,000 to 200,000 per cm, and no gap is given where it ends well below the cells' lowest transitions. The index is at 633 nm, from ε∞ in a finite field, with that spectrum's dispersion.", "check_against_measurements": {"summary": "Against measurements on dense films and bulk glasses of oxides and oxynitrides, this method's mean error, and its root-mean-square error in a change, were: density 1% low and 5% (45 cases); Young's modulus 18% low and 21% (29 cases); index 1% high and 3% (34 cases); dielectric constant κ 3% low and 37% (76 cases); Tauc gap 13% low and 23% (31 cases, and 1 with no value). Over amorphous materials of all sorts, they were 1% high and 2% for 50 bond lengths, and 1% high and 13% for 53 coordination numbers. No formation energy or thermal conductivity was compared.", "properties": {"density": {"bar": "met", "least_change_taken_as_resolved": "12%"}, "Young's modulus": {"bar": "missed, with an error in a change of 21% (23% among films), against a bar of 11% and 64% for predicting no change", "least_change_taken_as_resolved": "26%"}, "refractive index": {"bar": "missed, with an error in a change of 4.1% among films, against a bar of 3.5% and 19% for predicting no change", "least_change_taken_as_resolved": "7%"}, "dielectric constant κ": {"bar": "missed, with an error in a change of 37% (45% among films), against a bar of 15% and 90% for predicting no change", "least_change_taken_as_resolved": "57%"}, "Tauc gap": {"bar": "missed, with an error in a change of 23%, against a bar of 9% and 39% for predicting no change", "least_change_taken_as_resolved": "26%"}, "mean bond length": {"bar": "missed, with an error in a change of 2.7% among films, against a bar of 2% and 22% for predicting no change", "least_change_taken_as_resolved": "4%"}, "mean coordination number": {"bar": "missed, with an error in a change of 13% (15% among films), against a bar of 10% and 69% for predicting no change", "least_change_taken_as_resolved": "17%"}}}, "caution": "Some of these results are doubtful; see the notes after them.", "atoms_in_the_cell": {"Al": 15, "B": 4, "N": 29, "O": 27, "Si": 21}, "density_g_per_cm3": 2.688, "youngs_modulus_gpa": 138.399, "mean_coordination": 3.95, "mean_bond_length_angstrom": 1.732, "formation_energy_ev_per_atom": -1.977, "bulk_modulus_gpa": 108.995, "shear_modulus_gpa": 53.711, "failures": [], "structure_from_the_learned_potential": {"cubic_cell_side_angstrom": 10.513, "positions_angstrom": {"Al": [[4.731, 7.253, 6.755], [4.238, 6.099, 4.508], [7.426, 3.822, 2.595], [2.214, 10.138, 10.036], [7.174, 1.744, 4.717], [9.305, 7.684, 5.993], [8.271, 0.991, 9.344], [4.921, 8.021, 10.111], [9.218, 4.651, 4.593], [6.125, 1.553, 7.394], [10.478, 8.265, 0.739], [4.286, 2.688, 1.337], [3.39, 9.016, 5.301], [9.23, 10.428, 6.672], [6.823, 4.547, 5.897]], "B": [[2.906, 8.012, 8.166], [4.21, 8.982, 1.583], [3.113, 4.993, 0.782], [7.063, 9.536, 10.421]], "N": [[5.13, 5.539, 6.105], [6.654, 8.551, 9.602], [1.211, 0.049, 3.323], [9.938, 4.717, 0.439], [7.564, 0.154, 0.398], [0.656, 2.172, 1.564], [3.341, 3.221, 5.704], [3.329, 0.273, 5.004], [8.44, 8.754, 7.12], [0.179, 4.343, 5.661], [2.915, 7.844, 6.739], [5.159, 7.927, 1.422], [4.225, 1.397, 7.602], [8.376, 2.619, 1.557], [3.485, 4.109, 8.299], [8.359, 4.556, 7.185], [1.924, 1.353, 9.196], [0.788, 9.859, 0.657], [2.447, 5.736, 4.941], [7.504, 3.65, 4.448], [4.476, 5.341, 0.212], [9.577, 8.761, 4.422], [9.532, 7.28, 1.975], [3.994, 7.106, 8.734], [5.977, 3.458, 7.159], [3.003, 4.011, 1.731], [2.151, 5.52, 10.326], [3.268, 1.625, 2.42], [7.195, 5.701, 1.466]], "O": [[1.74, 8.408, 4.641], [8.68, 6.435, 4.752], [5.294, 5.821, 3.183], [6.965, 1.022, 3.119], [0.032, 7.141, 9.979], [7.416, 2.386, 8.811], [0.331, 10.346, 5.975], [4.303, 2.226, 10.179], [9.758, 2.08, 9.967], [0.323, 7.033, 6.432], [9.343, 0.191, 2.274], [4.563, 7.798, 4.882], [9.153, 4.771, 2.841], [3.805, 9.446, 0.278], [3.687, 9.473, 2.73], [6.991, 0.16, 8.185], [5.892, 3.488, 1.519], [5.623, 1.462, 5.56], [5.674, 8.631, 7.138], [0.315, 5.088, 8.379], [9.725, 0.404, 8.378], [2.208, 8.912, 8.814], [8.169, 1.125, 5.981], [6.787, 4.769, 9.554], [7.199, 7.865, 3.172], [1.443, 3.289, 3.801], [0.053, 2.697, 7.615]], "Si": [[3.412, 2.248, 8.833], [0.507, 9.615, 4.559], [6.048, 4.795, 0.478], [1.843, 4.124, 5.117], [3.961, 1.559, 5.904], [9.851, 3.003, 0.844], [0.391, 0.463, 1.893], [7.007, 9.036, 7.9], [8.781, 7.665, 3.482], [2.014, 2.823, 2.384], [7.99, 0.998, 1.888], [9.013, 5.72, 1.51], [2.92, 0.298, 3.343], [0.495, 5.602, 9.889], [10.081, 4.213, 7.229], [7.222, 3.887, 8.274], [3.525, 5.514, 9.282], [1.734, 7.077, 5.727], [0.324, 1.61, 8.747], [4.389, 4.101, 6.837], [6.15, 6.922, 2.365]]}}, "structure_relaxed_by_dft": {"cubic_cell_side_angstrom": 10.504, "positions_angstrom": {"Al": [[4.73, 7.244, 6.728], [4.229, 6.075, 4.493], [7.419, 3.82, 2.595], [2.211, 10.129, 10.021], [7.157, 1.741, 4.717], [9.306, 7.669, 5.997], [8.26, 0.983, 9.338], [4.908, 8.016, 10.1], [9.213, 4.639, 4.588], [6.135, 1.549, 7.385], [10.471, 8.257, 0.733], [4.286, 2.699, 1.348], [3.4, 8.998, 5.26], [9.217, 10.418, 6.672], [6.819, 4.556, 5.896]], "B": [[2.902, 8.012, 8.143], [4.207, 8.977, 1.592], [3.106, 4.997, 0.793], [7.05, 9.51, 10.426]], "N": [[5.116, 5.526, 6.092], [6.651, 8.523, 9.597], [1.205, 0.06, 3.321], [9.931, 4.716, 0.435], [7.542, 0.148, 0.406], [0.654, 2.176, 1.558], [3.334, 3.217, 5.698], [3.318, 0.269, 5.006], [8.453, 8.74, 7.13], [0.18, 4.342, 5.654], [2.919, 7.845, 6.714], [5.165, 7.931, 1.424], [4.23, 1.406, 7.602], [8.353, 2.623, 1.539], [3.484, 4.105, 8.298], [8.361, 4.561, 7.181], [1.922, 1.36, 9.196], [0.779, 9.856, 0.649], [2.437, 5.727, 4.921], [7.497, 3.642, 4.451], [4.475, 5.342, 0.212], [9.566, 8.757, 4.429], [9.534, 7.276, 1.979], [3.991, 7.103, 8.717], [5.98, 3.459, 7.148], [2.996, 4.021, 1.749], [2.149, 5.524, 10.32], [3.269, 1.632, 2.42], [7.193, 5.707, 1.459]], "O": [[1.737, 8.403, 4.62], [8.685, 6.422, 4.755], [5.29, 5.8, 3.17], [6.946, 1.031, 3.116], [0.015, 7.138, 9.958], [7.407, 2.372, 8.794], [0.328, 10.351, 5.976], [4.298, 2.241, 10.181], [9.742, 2.077, 9.959], [0.334, 7.03, 6.437], [9.332, 0.21, 2.285], [4.563, 7.775, 4.853], [9.146, 4.757, 2.837], [3.794, 9.435, 0.28], [3.676, 9.462, 2.741], [6.983, 0.149, 8.179], [5.884, 3.5, 1.533], [5.61, 1.469, 5.551], [5.692, 8.601, 7.115], [0.348, 5.071, 8.37], [9.711, 0.399, 8.374], [2.203, 8.909, 8.798], [8.143, 1.127, 5.997], [6.783, 4.755, 9.546], [7.19, 7.848, 3.189], [1.434, 3.266, 3.806], [0.048, 2.691, 7.606]], "Si": [[3.407, 2.25, 8.832], [0.503, 9.618, 4.557], [6.045, 4.799, 0.48], [1.84, 4.113, 5.113], [3.953, 1.549, 5.906], [9.839, 3.006, 0.844], [0.39, 0.466, 1.887], [7.013, 9.012, 7.9], [8.779, 7.66, 3.486], [2.01, 2.826, 2.382], [7.975, 1.004, 1.883], [9.012, 5.719, 1.509], [2.913, 0.307, 3.342], [0.497, 5.601, 9.878], [10.081, 4.213, 7.221], [7.226, 3.878, 8.264], [3.528, 5.518, 9.276], [1.734, 7.073, 5.71], [0.32, 1.605, 8.74], [4.383, 4.089, 6.833], [6.144, 6.915, 2.367]]}}, "notes_on_the_results": {"known_limit": "Over the 6 cells of amorphous Si₅₂Al₃₇B₁₁ oxynitride with 52% N, 2 of the 27 B atoms have only two neighbours. The learned potential's fast quench often leaves such atoms, so boron's coordination here, and the properties that depend on it, needn't be a real glass's."}, "run_times": ["melt and quench on the learned potential PET-MAD-S 1.6 (with VASP's single points, to correct its pressure), 6 runs (96 to 103 atoms): 4,778 to 7,759 s each on 4 vCPUs (AMD EPYC).", "r²SCAN+rVV10 relaxation in VASP, 6 runs (96 to 103 atoms): 188 to 385 s each on 16 vCPUs (AMD EPYC).", "r²SCAN response to a field in VASP, 4 runs (96 to 103 atoms): 545 to 1,061 s each on 16 vCPUs (AMD EPYC, Intel Xeon).", "r²SCAN+rVV10 force constants in VASP, 4 runs (96 to 103 atoms): 303 to 514 s each on 16 vCPUs (AMD EPYC).", "r²SCAN+rVV10 elastic constants in VASP, 6 runs (96 to 103 atoms): 503 to 892 s each on 16 vCPUs (AMD EPYC, Intel Xeon).", "HSE06 levels in VASP, 4 runs (96 to 103 atoms): 92 to 138 s each on 16 vCPUs (AMD EPYC).", "r²SCAN optical spectrum in VASP, 4 runs (96 to 103 atoms): 330 to 595 s each on 16 vCPUs (AMD EPYC)."]}